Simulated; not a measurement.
{"formula": "Ac3NpO7", "space_group": "Cmcm", "property": "refractive index and optical absorption", "method": {"name": "r²SCAN by independent particles, moved to HSE06's gap, without excitons, local fields, phonons or spin–orbit coupling", "program": "dft", "known_error": "We have no test on magnets, and in our tests on 54 other crystals with direct gaps over 1.2 eV, it missed the refractive index measured below the gap by 3% on average."}, "notes": ["Spin–orbit coupling, which is left out, splits a partly filled f shell, and may change the gap and this spectrum markedly.", "The onsets share the error of HSE06's gap. We have no test on such magnets, and in our tests on four magnetic dioxides of actinides HSE06 missed the measured gap by 0.3 eV on average.", "Coordinates of k are in the reciprocal axes of the conventional cell.", "The remaining notes are on the crystal's structure and ground state.", "A partly filled 5f shell has several states in r²SCAN, and a calculation can end in one that is up to 0.1 eV per atom above the lowest, with another gap and another ranking of the magnetic orders.", "The ground state's moments on neptunium are the spins alone, without the orbital moments that spin–orbit coupling brings. The real moments on neptunium, and their order, may be quite different, or they may vanish.", "r²SCAN puts the filled 5f levels of neptunium too high and the empty ones too low, so the real gap may be much wider than r²SCAN's, as it was by 1.5 to 2 eV in our tests of three dioxides.", "r²SCAN can choose the wrong magnetic order, or give one to a crystal that really has none."], "caution": "Some of these results are doubtful; see the notes after them.", "structure": {"cell": {"a": 8.074, "b": 11.535, "c": 8.284}, "sites": [["Ac", "4a", 0, 0, 0], ["Ac", "8g", 0.2344, 0.2651, 0.25], ["Np", "4b", 0, 0.5, 0], ["O", "4c", 0, 0.1325, 0.25], ["O", "4c", 0, 0.4259, 0.25], ["O", "4c", 0, 0.8711, 0.25], ["O", "16h", 0.1964, 0.3797, 0.5266]], "relaxed_in": "r²SCAN", "starting_structure": "a calculated one from the Alexandria database"}, "values": {"refractive_index_at_long_wavelengths": 1.96, "electronic_permittivity": 3.83, "refractive_index_at_589_nm": 1.99, "refractive_index_at_589_nm_by_polarisation": {"along a": 2.01, "along b": 2.0, "along c": 1.97}, "birefringence_at_long_wavelengths": 0.044, "birefringence_at_589_nm": 0.039, "abbe_number": 38, "onset_of_direct_absorption_at_1_per_μm_eV": 3.74, "onset_above_band_gap_eV": 0.64, "onset_of_direct_absorption_at_10_per_μm_eV": 5.64, "direct_absorption_at_589_nm_per_μm": 0, "efficiency_of_an_ideal_solar_cell_0.5_μm_thick_by_direct_absorption_percent": 0.8}, "ground_state": {"method": "r²SCAN", "program": "dft", "energy_above_hull_meV_per_atom": 0, "magnetic_order": "ferromagnetic", "kind_of_order_is_decided_in_this_method": false}, "notes_on_the_results": {"notes": ["Every transition is moved up by 2.03 eV, which makes the least direct gap 3.11 eV, as in HSE06. That is also its band gap.", "The transition across r²SCAN's least direct gap, at the zone-boundary point k = (0, 1, 0), is forbidden or nearly so: its Kane energy 2|p|²/m is under 0.01 eV. No transition at that point up to 3.0 eV higher has a mean Kane energy of 1 eV.", "Direct absorption that is under 1 per μm, but can still matter in a thick piece, begins at the least direct gap of 3.11 eV.", "Some polarisation reaches 1 per μm at 3.66 eV, and at 5.03 eV all of them do, a spread of 1.37 eV. By axis, it is first reached at 4.98 eV along a, 3.89 eV along b and 3.66 eV along c. In between, the strongest absorption falls back to 0.85 per μm, at 4.88 eV.", "Up to 10 eV, the mean ε₂, smoothed by 0.1 eV, has peaks of 0.42 at 3.9 eV, 3.7 at 8.2 eV and 3.8 at 8.9 eV.", "Sunlight (AM1.5G) offers 1.3 mA/cm² above the band gap of 3.11 eV, of which a film 500 nm thick on a mirror, with no reflection at its front, absorbs 0.3. With only the radiative loss of a perfect absorber with that gap, a film's efficiency would be 0.8%. That is as uncertain as the absorption near the edge.", "The shift exceeds the gap that it corrects, so the strength of the absorption near the edge is uncertain. Where that absorption is strong, the index is uncertain too, even at long wavelengths. In a magnet one shift for all transitions is crude, and those within an ion's own shell, which colour many such crystals, are missing. With Np, spin–orbit coupling could lower the edge by anything from almost nothing to about 1.2 eV, and no value from this spectrum is corrected for that. If p, d or f levels of Np form a band edge, spin–orbit coupling mixes them, which can brighten a weak or forbidden transition, though not one that parity forbids, and can shrink the spread between polarisations. r²SCAN misplaces the f levels of Np, so the transitions from or to them are unreliable.", "The remaining notes are on the crystal's structure and ground state.", "The magnetic order is undecided, since the lowest states are too close to rank with confidence.", "The gap depends on the order: in r²SCAN and on the same k-points, another state, with opposed spins and no net moment, has a gap that is 0.11 eV wider."]}, "run_times": {"this_property": ["HSE06 single point with band energies, 2 runs (22 atoms, 8 k-points, bands at 3 k-points, spin-polarised): 3.8 to 4.2 min each on 32 vCPUs (Intel Xeon).", "PBEsol+U single point, 2 runs (22 atoms, 8 k-points, spin-polarised): 37 to 43 s each on 4 vCPUs (Intel Xeon).", "PBEsol+U search for the lowest filling of the orbitals (22 atoms, 8 k-points, spin-polarised, light settings): 3.6 min on 4 vCPUs (Intel Xeon).", "r²SCAN single point with independent-particle optics, 2 runs (22 atoms, 128 k-points, spin-polarised): 3.4 min (1 k-point for the optics, 126 empty bands) and 22 min (173 empty bands, k·p interpolation between the k-points) on 16 vCPUs (Intel Xeon).", "Together these used 11 vCPU-hours."]}}